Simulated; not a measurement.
{"formula": "CrNb3Se6", "space_group": "P1", "property": "refractive index and optical absorption", "method": {"name": "r²SCAN by independent particles, moved to HSE06's gap, without excitons, local fields, phonons or spin–orbit coupling", "program": "dft", "known_error": "Our tests don't cover a spectrum that fails its checks."}, "notes": ["HSE06 can open a false gap in a magnetic chalcogenide, pnictide or intermetallic compound of V, Cr, Fe, Co or Ni that is really a metal, or make a real gap far too wide: in one of our tests three times the measured one.", "Coordinates of k are in the reciprocal axes of the conventional cell.", "The remaining notes are on the crystal's structure and ground state.", "r²SCAN can choose the wrong magnetic order, or give one to a crystal that really has none."], "caution": "Some of these results are doubtful; see the notes after them.", "values": {"refractive_index_at_589_nm": null, "onset_of_direct_absorption_at_1_per_μm_eV": null}, "structure": {"cell": {"a": 6.202, "b": 6.216, "c": 7.168, "alpha": 89.89, "beta": 114.68, "gamma": 119.78}, "sites": [["Cr", "1a", 0, 0, 0], ["Nb", "1a", 0.4028, 0.2355, 0.5018], ["Nb", "1a", 0.663, 0.784, 0.4854], ["Nb", "1a", 0.9504, 0.5011, 0.4935], ["Se", "1a", 0.1778, 0.7688, 0.2535], ["Se", "1a", 0.1783, 0.9328, 0.7471], ["Se", "1a", 0.4914, 0.4192, 0.1976], ["Se", "1a", 0.497, 0.5992, 0.7543], ["Se", "1a", 0.843, 0.2492, 0.7558], ["Se", "1a", 0.8594, 0.0988, 0.2566]], "relaxed_in": "r²SCAN", "starting_structure": "a calculated one from the Alexandria database"}, "ground_state": {"method": "r²SCAN", "program": "dft", "energy_above_hull_meV_per_atom": 80, "magnetic_order": "ferromagnetic"}, "notes_on_the_results": {"notes": ["The unshifted direct gap is under 0.15 eV. The dipoles grow as one over that gap, and a shift doesn't shrink them, so the absorption near the edge can be far too high. So none of the figures in these notes is given as a value.", "Optical spectrum by independent particles, in the DFT code with r²SCAN, without excitons, local fields, phonons or spin–orbit coupling. Every transition is moved up by 0.29 eV, which makes the least direct gap 0.44 eV, as in HSE06. The band gap in HSE06 is 0.41 eV, and without phonons nothing is absorbed between the two.", "The transition across r²SCAN's least direct gap, at a point near k = (0.06, 0.14, −0.1), is weak: its Kane energy 2|p|²/m is 0.25 eV, as a mean over polarisations. The first one at that point whose mean Kane energy is 1 eV or more lies 2.18 eV higher.", "Averaged over polarisations, absorption reaches 1 per μm (10⁴ cm⁻¹) at 0.46 eV, which is 0.05 eV above the band gap of 0.41 eV, and 10 per μm at 0.79 eV. At 589 nm (2.10 eV) it is 35 per μm.", "Some polarisation reaches 1 per μm at 0.44 eV, and at 0.57 eV all of them do, a spread of 0.13 eV. The first polarisation lies at 28° from c and the last at 22° from b, 78° apart.", "Up to 7 eV, the mean ε₂, smoothed by 0.1 eV, has peaks of 18 at 1.1 eV and 13 at 3.2 eV.", "With the ions held, the mean permittivity is 22.72 in the static limit, for a long-wave index of 4.77 and a birefringence of 0.473. At 589 nm the mean refractive index is 3.28 (3.36 at 26° from b, 3.00 at 41° from c and 3.50 at 54° from c), with a birefringence of 0.496. That photon's energy lies above the direct gap, so the index there is the real part of a complex one, and can change fast with the wavelength. The mean index doesn't rise from 656 nm to 486, where it is 3.60 and 3.39, so it has no Abbe number.", "Sunlight (AM1.5G) offers 66.9 mA/cm² above the band gap of 0.41 eV, of which a film 500 nm thick on a mirror, with no reflection at its front, absorbs 66.4. With only the radiative loss of a perfect absorber with that gap, the film's efficiency would be 10.2%.", "The shift exceeds the gap that it corrects, so the strength of the absorption near the edge is uncertain. In a magnet one shift for all transitions is crude, and those within an ion's own shell, which colour many such crystals, are missing.", "The remaining notes are on the crystal's structure and ground state.", "The crystal lies 80 meV per atom above another structure of this formula, one from the Materials Project in space group P6_322.", "Calculated moments can open a gap as narrow as this crystal's in one that is really a metal, as r²SCAN's do in TaSe₂, though a real gap may also be wider."]}, "run_times": {"this_property": ["HSE06 single point with band energies, 4 runs (10 atoms, 48 k-points, spin-polarised): from 91 s (bands at 14 k-points) to 3.3 min (bands at 12 k-points) on 16 vCPUs, summing to 8.1 min.", "PBEsol+U single point, 6 runs (10 atoms, 12 k-points, spin-polarised): 8 to 15 s each on 4 vCPUs (AMD EPYC), summing to 67 s.", "PBEsol+U search for the lowest filling of the orbitals (10 atoms, 12 k-points, spin-polarised, light settings): 65 s on 4 vCPUs (AMD EPYC).", "PBEsol+U single point, 2 runs (10 atoms, 12 k-points, spin-polarised): 18 to 21 s each on 4 vCPUs (AMD EPYC).", "r²SCAN single point with independent-particle optics (10 atoms, 224 k-points, 112-point k-mesh for the optics, 137 bands, k·p interpolation between the k-points, spin-polarised): 2.8 min on 16 vCPUs (Intel Xeon).", "r²SCAN single point with independent-particle optics (10 atoms, 224 k-points, 1 k-point for the optics, 33 empty bands, spin-polarised): 2.0 min on 16 vCPUs (Intel Xeon).", "Together these used 3.6 vCPU-hours."]}}